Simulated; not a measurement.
{"formula": "ZrTi7Co5", "space_group": "Imm2", "property": "altermagnetism and spin splitting", "method": {"name": "r²SCAN", "program": "dft", "known_error": "Its classing of a given order agreed with a second analysis for all 137 antiferromagnets in our tests, so it is as sure as the calculated order and structure."}, "notes": ["The remaining notes are on the crystal's structure and ground state.", "r²SCAN puts the magnetic metals Cr, Fe and Co too low in energy beside many of their compounds, so one that has been made can seem unstable, most of all where that element is among its competing phases.", "r²SCAN can give a metal moments that are too large, or that the real one lacks, and can choose the wrong order."], "caution": "The crystal's structure or ground state is in some doubt; see the notes after the results.", "structure": {"cell": {"a": 5.058, "b": 8.679, "c": 8.637}, "sites": [["Zr", "2a", 0, 0, 0], ["Ti", "2a", 0, 0, 0.3301], ["Ti", "2a", 0, 0, 0.6471], ["Ti", "2b", 0, 0.5, 0.2746], ["Ti", "4d", 0, 0.3035, 0.5206], ["Ti", "4d", 0, 0.3439, 0.9914], ["Co", "2b", 0, 0.5, 0.7404], ["Co", "8e", 0.2466, 0.2514, 0.2572]], "relaxed_in": "r²SCAN", "starting_structure": "a calculated one from the Alexandria database"}, "values": {"is_altermagnet": false, "largest_spin_moment_within_a_sphere_μB": 1.43}, "ground_state": {"method": "r²SCAN", "program": "dft", "energy_above_hull_meV_per_atom": 147, "magnetic_order": "antiferromagnetic", "kind_of_order_is_decided_in_this_method": false}, "notes_on_the_results": {"notes": ["In the calculated order, spins are parallel out to 2.56 Å, and opposed in 2/3 of the Co2–Co2 pairs at 4.32 Å and in none of the Co1–Co2 pairs at 4.36 Å. An element's sites are numbered as they come in the structure. The real crystal's pattern can be another.", "It isn't an altermagnet, since a translation takes one spin's atoms to the other's, which makes the two spins' bands the same at every k-point. None of the orders that were searched is one.", "The remaining notes are on the crystal's structure and ground state.", "The magnetic order is undecided, since the lowest states are too close to rank with confidence."]}}